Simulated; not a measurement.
{"formula": "CuInHfTe3", "space_group": "P2_1/m", "property": "spin–orbit splittings at the band edges", "method": {"name": "r²SCAN with spin–orbit coupling", "program": "dft", "known_error": "In our tests on 11 semiconductors with no atom heavier than tellurium, r²SCAN's split-off energies were typically 5% under the measured ones (in Carrier and Wei, arXiv:cond-mat/0403409), while its gaps are usually too narrow, and its spin splittings have had only one test against measurement (Sakano et al., arXiv:1205.3005)."}, "notes": ["The bands, and so the gap, were made self-consistent with spin–orbit coupling, with no atom moved.", "The crystal has an inversion, which with time reversal keeps every level twofold, so no band's spins are split.", "Coordinates of k are in the reciprocal axes of the conventional cell.", "The remaining notes are on the crystal's structure and ground state.", "The ground state's two gaps alone don't show whether spin–orbit coupling has inverted the bands.", "r²SCAN+rVV10 puts Cu's and Ag's filled d levels too high, so such a compound's gap is typically 0.6 to 1.1 eV too narrow, and can close."], "caution": "Some of these results are doubtful; see the notes after them.", "structure": {"cell": {"a": 8.419, "b": 4.05, "c": 10.574, "beta": 111.02}, "sites": [["Cu", "2e", 0.0815, 0.25, 0.1034], ["In", "2e", 0.2885, 0.25, 0.8019], ["Hf", "2e", 0.7086, 0.25, 0.6734], ["Te", "2e", 0.0597, 0.25, 0.343], ["Te", "2e", 0.5587, 0.25, 0.3731], ["Te", "2e", 0.7513, 0.25, 0.948]], "relaxed_in": "r²SCAN+rVV10", "starting_structure": "a calculated one from the Alexandria database"}, "values": {"r²SCAN_gap_without_the_coupling_eV": 0.22, "r²SCAN_gap_with_the_coupling_eV": 0.15, "valence_top_at": "near k = (0.31, 0, −0.4)", "conduction_bottom_at": "near k = (0.13, 0, 0.12)", "valence_spin_splitting_meV": 0, "valence_spin_splitting_coefficient_α_eV_Å": 0, "conduction_spin_splitting_meV": 0, "conduction_spin_splitting_coefficient_α_eV_Å": 0}, "ground_state": {"method": "r²SCAN+rVV10", "program": "dft", "energy_above_hull_meV_per_atom": 76, "magnetic_order": "none"}, "notes_on_the_results": {"notes": ["In so narrow a gap the coupling may have inverted the bands, which this calculation doesn't check.", "Without the coupling, neither edge is a threefold level that lies clear of the other bands, so no split-off energy is given."]}, "run_times": {"this_property": ["r²SCAN single point, 2 runs (12 atoms): 17 s (32 k-points) and 43 s (120 k-points) on 4 vCPUs (Intel Xeon).", "r²SCAN single point with band energies, 2 runs (12 atoms, 70 k-points): 13 s (bands at 39 k-points) and 21 s (bands at 138 k-points) on 16 vCPUs.", "r²SCAN single point with band energies, 2 runs (12 atoms, 70 k-points): 35 s (bands at 15 k-points) and 44 s (bands at 30 k-points) on 4 vCPUs (Intel Xeon).", "r²SCAN+SOC single point with band energies (12 atoms, 48 k-points, with a search for the band edges over many further k-points): 25 s on 16 vCPUs (Intel Xeon).", "Together these used 25 vCPU-minutes."]}}